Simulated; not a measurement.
{"formula": "Sr3SiH2", "space_group": "Cmcm", "property": "refractive index and optical absorption", "method": {"name": "r²SCAN+rVV10 by independent particles, moved to HSE06's gap, without excitons, local fields, phonons or spin–orbit coupling", "program": "dft", "known_error": "In our tests on 54 crystals with direct gaps over 1.2 eV, it missed the refractive index measured below the gap by 3% on average, while Abbe numbers were about a quarter too high, and absorption near the edge was often only half the measured."}, "caution": "The crystal's structure or ground state is in some doubt; see the notes after the results.", "structure": {"cell": {"a": 9.322, "b": 12.358, "c": 5.197}, "sites": [["Sr", "4c", 0, 0.1109, 0.25], ["Sr", "8g", 0.1984, 0.3779, 0.25], ["Si", "4c", 0, 0.7098, 0.25], ["H", "8e", 0.1594, 0, 0]], "relaxed_in": "r²SCAN+rVV10", "starting_structure": "a calculated one from the Alexandria database"}, "values": {"refractive_index_at_long_wavelengths": 3.2, "electronic_permittivity": 10.2, "refractive_index_at_589_nm": 3.46, "refractive_index_at_589_nm_by_polarisation": {"along a": 2.89, "along b": 4.58, "along c": 2.81}, "birefringence_at_long_wavelengths": 0.165, "birefringence_at_589_nm": 1.763, "abbe_number": null, "onset_of_direct_absorption_at_1_per_μm_eV": 0.92, "onset_above_band_gap_eV": 0.13, "onset_of_direct_absorption_at_10_per_μm_eV": 1.6, "direct_absorption_at_589_nm_per_μm": 53, "efficiency_of_an_ideal_solar_cell_0.5_μm_thick_by_direct_absorption_percent": 23.1}, "ground_state": {"method": "r²SCAN+rVV10", "program": "dft", "energy_above_hull_meV_per_atom": 55, "magnetic_order": "none"}, "notes_on_the_results": {"notes": ["Every transition is moved up by 0.20 eV, which makes the least direct gap 0.79 eV, as in HSE06. That is also its band gap.", "The transition across r²SCAN+rVV10's least direct gap, at Γ, is forbidden or nearly so: its Kane energy 2|p|²/m is under 0.01 eV. The first transition at that point whose mean Kane energy is 1 eV or more lies 0.11 eV higher.", "Some polarisation reaches 1 per μm at 0.89 eV, and at 1.49 eV all of them do, a spread of 0.59 eV. By axis, it is first reached at 1.49 eV along a, 1.42 eV along b and 0.89 eV along c.", "Up to 8 eV, the mean ε₂, smoothed by 0.1 eV, has peaks of 17 at 2.0 eV and 3.9 at 5.1 eV.", "Light of 589 nm lies above the direct gap, so the index there is the real part of a complex one, which we haven't tested and which can change fast with the wavelength. The mean index doesn't rise from 656 nm to 486, where it is 4.20 and 2.71, so it has no Abbe number.", "Sunlight (AM1.5G) offers 55.2 mA/cm² above the band gap of 0.79 eV, of which a film 500 nm thick on a mirror, with no reflection at its front, absorbs 49.9. With only the radiative loss of a perfect absorber with that gap, a film's efficiency would be 23.1%.", "The onsets share the error of HSE06's gap. In our tests on 27 semiconductors to which it gave under 1 eV, HSE06 missed the measured gap by 0.2 eV on average.", "The remaining notes are on the crystal's structure and ground state.", "At its size, the gap in r²SCAN+rVV10 is typically 20 to 40% too narrow, by our tests, and can be under half the real one."]}, "run_times": {"this_property": ["HSE06 single point with band energies (12 atoms, 54 k-points, bands at 4 k-points): 33 s on 16 vCPUs (Intel Xeon).", "r²SCAN+rVV10 single point with independent-particle optics (12 atoms, 120 k-points, 60-point k-mesh for the optics, 121 bands, k·p interpolation between the k-points): 85 s on 4 vCPUs (Intel Xeon).", "r²SCAN+rVV10 single point with independent-particle optics (12 atoms, 120 k-points, 1 k-point for the optics, 49 empty bands): 47 s on 4 vCPUs (Intel Xeon).", "Together these used 18 vCPU-minutes."]}}